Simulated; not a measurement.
{"molecule": "Mo(PH3)", "what": "How (phosphine)molybdenum ionises, takes up an electron and breaks into ions, in the gas", "formula": "H3MoP", "ligands": {"PH3": "phosphine"}, "about": "Each species is calculated as one molecule in vacuum, in its lowest form found. Molecules are chosen to fill series, and some have never been made.", "series": ["The ions of M(PH3), in the gas", "The ions of MoL (L neutral), in the gas", "The ions of Mo(CO)ₙ(PH3), in the gas", "Ions by the loss of PH3 from M(PH3), in the gas", "Ions by the loss of L from MoL (L neutral), in the gas", "Ions by the loss of PH3 from Mo(CO)ₙ(PH3), in the gas"], "method": {"program": "PySCF 2.15.1, with density fitting. Our own code converges most of its orbitals, by direct minimisation, moves the atoms, and does some of its sums in a faster order.", "structures": "Relaxed in ωB97X-D3(BJ) and def2-TZVP (def2-SVP on C and H past 12 atoms), with core potentials beyond Kr, and with diffuse s and p functions for an anion. Differences of its forces gave the harmonic vibrations. Hirshfeld's charges and spins rest on spherical, spin-restricted Hartree–Fock atoms in their ground configurations, with fractional fillings.", "search": "A neutral's shapes, conformers and spins were searched with the learned potential OrbMol-v2, and then with DFT. Each ion was relaxed in its likely spins, first in def2-SVP, from the neutral's structure, from forms that the potential proposed and, with up to 8 atoms, from stretched and bent ones. It's the lowest form that any start reached, even if its bonds changed. Other isomers weren't searched for, and may lie lower. A second search for Mo(PH3)⁻ started with a neutral ligand pulled off.", "energies": "Differences of single points on those structures, with all electrons and scalar relativity (X2C), in x2c-TZVPPall with diffuse s, p and d functions (on H, x2c-TZVPall with a diffuse s). Each electronic state is the lowest found in ωB97X-D3(BJ), and the other methods start from it. Open shells are unrestricted, and so is a singlet where that was found to lower it. The main method is ωB97M-V, whose VV10 term is added after convergence, and B2GP-PLYP is a double hybrid. Each species has the spin that is lowest in ωB97M-V, unless all three other functionals put another lower. PBE0, and r²SCAN more so, tend to spread a hole or an extra electron too widely, which makes such ions too stable. An anion counts only if it holds its electron, in ωB97M-V and at its own structure, since the energy of one that doesn't depends on the basis.", "CCSD(T)": "On BHandHLYP's determinant of the same state, in x2c-QZVPPall with diffuse s to f functions (on H, x2c-TZVPPall with diffuse s and p). The empty orbitals are cut to the natural ones with fillings over about 10⁻⁴, and MP2 adds the rest. The valence is correlated, with the outer core of groups 1 to 12 and the filled d shell of groups 13 and 14. It isn't extrapolated to a complete basis.", "shared_terms": "Every method's value includes the same spin–orbit shift, from two-component X2C with Boettger's screening, in a split-valence basis, with 30% exact and 70% non-collinear Slater exchange, whose spin part is scaled where a transition metal's spin would otherwise change. In tests that scaling itself lowered a state by up to 0.14 eV (2% of an ionisation energy), and which states had it isn't recorded. The shift can also miss much of a degenerate level's lowering, which matters most in small radicals of heavy metals. Adiabatic values and thresholds are for 0 K, with the same unscaled zero-point energies. Vertical ones have none. An affinity is positive where the anion lies below the neutral.", "neutrals_whose_search_was_refined_in_PBE0-D3(BJ)_in_dft": ["PH3"]}, "checks_against_measurements": ["On 24 measured vertical ionisation energies of transition metals' compounds (d⁰ and d¹⁰ halides and oxides, metallocenes and two carbonyls), ωB97M-V is off by a mean of 0.22 eV (2.3%), which passes the limit of 5% that was set beforehand, as do its trends. It had no case like this one, so this counts as unchecked.", "On 23 measured adiabatic ionisation energies of transition metals' compounds (small oxides, carbonyls, Cp compounds and three monofluorides), ωB97M-V is off by a mean of 0.22 eV (2.9%), which passes the limit of 5% that was set beforehand, as do its trends. It had no case like this one, so this counts as unchecked.", "On 36 measured adiabatic electron affinities of transition metals' compounds (mostly oxides and carbonyls, with only two halides), ωB97M-V is off by a mean of 0.20 eV (9.8%), which passes the limit of 12% that was set beforehand, as do its trends. It had no case like this one, so this counts as unchecked.", "On 14 measured vertical detachment energies (two thirds of them of metal halides' closed-shell anions), ωB97M-V is off by a mean of 0.13 eV (2.7%), but that is too few to judge. It gave no value for 1 more. Its mean signed error is -2.0%, and its largest is 0.22 eV. Its differences between related molecules are 17% off, and 5 of the 5 that are clearly not zero have the right sign. The other methods' mean errors are PBE0-D3(BJ) 11.1% on 14, r²SCAN-D4 15.0% on 14, B2GP-PLYP-D3(BJ) 5.4% on 14, CCSD(T) 1.2% on 14.", "On 16 measured thresholds of dissociative ionisation (of halomethanes, three hydrides and three carbonyls), ωB97M-V is off by a mean of 0.25 eV (2.1%), which passes the limit of 3% that was set beforehand, as do its trends. It had no case like this one, so this counts as unchecked.", "Vertical affinities and the other thresholds have no check of their own."], "check_of_the_search": "120 of these molecules, of up to 25 atoms, were drawn at random and calculated again from other starts, with twice the search. Of 63 main-group ones, 59 kept their ionisation energies and adiabatic affinity within 0.05 eV (about 0.5% of an ionisation energy), and in 1 a value changed by over 0.2 eV or only one search found the ion. Of 57 with a transition metal, 54 kept their ionisation energies and adiabatic affinity within 0.05 eV (about 0.5% of an ionisation energy), and in none a value changed by over 0.2 eV or only one search found the ion.", "check_in_a_second_code": "Psi4 1.11 repeated ωB97M-V's single points for 56 small molecules drawn at random, from its own first guess and with no search for the electronic state. Of 99 adiabatic ionisation energies and affinities, 88 agree within 0.02 eV (about 0.2% of an ionisation energy, or 1% of an affinity), and 9 differ by over 0.1 eV. In 8 of those Psi4's total energies are the higher, as they would be if it stopped in a higher state. The median difference is 0.3 meV. ", "doubts": ["Some of these results are doubtful; see the notes after them."], "ionisation": {"vertical_ionisation_energy": {"eV": {"ωB97M-V": 5.51, "PBE0-D3(BJ)": 5.67, "r²SCAN-D4": 5.84, "B2GP-PLYP-D3(BJ)": 5.51, "CCSD(T)": 5.64}, "agreement": "They agree on its sign, and span 0.33 eV (6% of ωB97M-V's).", "of_which_eV": {"spin–orbit": 0.0}}, "adiabatic_ionisation_energy": {"eV": {"ωB97M-V": 5.48, "PBE0-D3(BJ)": 5.62, "r²SCAN-D4": 5.76, "B2GP-PLYP-D3(BJ)": 5.46, "CCSD(T)": 5.6}, "agreement": "They agree on its sign, and span 0.30 eV (5% of ωB97M-V's).", "of_which_eV": {"zero-point": 0.04, "spin–orbit": 0.0}}, "the_ion's_relaxation_from_the_neutral's_structure_in_ωB97M-V_eV": -0.07, "the_orbital_that_is_emptied_in_ωB97M-V": {"percent_on": {"Mo 5s": 70, "Mo 4d": 10, "P 3p": 7, "P 3s": 6, "beyond the free atoms' filled and partly filled shells": 8}, "rms_radius_Å": 2.2, "without_that_electron_it_is_a": "sextet"}}, "attachment": {"vertical_electron_affinity": {"eV": {"ωB97M-V": 0.38, "PBE0-D3(BJ)": 0.2, "r²SCAN-D4": 0.19, "CCSD(T)": 0.47}, "of_which_eV": {"spin–orbit": 0.0}}, "anion's_vertical_detachment_energy": {"the_ion_is": "loosely held pieces", "eV": {"ωB97M-V": 0.74, "r²SCAN-D4": 0.4, "B2GP-PLYP-D3(BJ)": 0.63, "CCSD(T)": 0.78}, "of_which_eV": {"spin–orbit": 0.0}}, "the_extra_electron's_orbital_in_the_relaxed_anion_in_ωB97M-V": {"percent_on": {"Mo 5s": 94, "beyond the free atoms' filled and partly filled shells": 4}, "rms_radius_Å": 2.9, "without_that_electron_it_is_a": "septet"}, "notes": ["Mo(PH3)⁻ has 1 stretched or broken Mo–P bond (4.33 Å). Without the long bond, its pieces are Mo (Hirshfeld charge -0.88) and PH3 (Hirshfeld charge -0.12).", "A spectrum is unlikely to show the adiabatic value, since that form is so unlike the neutral, and a barrier may lie between them.", "In the search's def2-SVP, the lowest form with the neutral's bonds is a sextet 0.1 eV higher, which may not be a minimum."]}, "breaking": {"a_threshold_is": "The least energy that an electron has to bring, for two parts at rest in their lowest forms. An ion can appear later than that, since no barrier or rate of breaking is calculated, and attachment happens only at the molecule's resonances, which aren't calculated either. A negative threshold means that the step gives out energy. To break a bond into neutrals or an ion pair, an electron usually has to excite the molecule first, which can take several eV more than the energy given. Only the breaks that are listed were calculated, and another, such as one within a ligand or the loss of H2 or HX, may need less.", "breaks": [{"parts": [{"species": "Mo", "name": "molybdenum atom", "spins": {"Mo": "septet", "Mo⁺": "sextet", "Mo⁻": "sextet"}, "in_ωB97M-V_eV": {"adiabatic ionisation energy": 6.91, "adiabatic electron affinity": 0.62}}, {"species": "PH3", "name": "phosphine", "spins": {"PH3": "singlet", "PH3⁺": "doublet"}, "in_ωB97M-V_eV": {"adiabatic ionisation energy": 9.85}, "notes": ["No form of PH3⁻ was found that holds its electron and lies less than 1 eV above PH3, in ωB97X-D3(BJ) and without zero-point energy."]}], "thresholds": [{"bond dissociation energy at 0 K": "Mo(PH3) → Mo + PH3", "eV": {"ωB97M-V": 0.12, "PBE0-D3(BJ)": 0.22, "r²SCAN-D4": 0.2, "B2GP-PLYP-D3(BJ)": 0.25, "CCSD(T)": 0.15}, "agreement": "They agree on its sign, and span 0.13 eV (108% of ωB97M-V's).", "of_which_eV": {"zero-point": -0.03, "spin–orbit": 0.0}}, {"dissociative ionisation": "e⁻ + Mo(PH3) → Mo⁺ + PH3 + 2 e⁻", "eV": {"ωB97M-V": 7.04, "PBE0-D3(BJ)": 7.42, "r²SCAN-D4": 7.67, "B2GP-PLYP-D3(BJ)": 7.22, "CCSD(T)": 7.23}, "agreement": "They agree on its sign, and span 0.63 eV (9% of ωB97M-V's).", "of_which_eV": {"zero-point": -0.03, "spin–orbit": 0.0}}, {"dissociative ionisation": "e⁻ + Mo(PH3) → Mo + PH3⁺ + 2 e⁻", "eV": {"ωB97M-V": 9.97, "PBE0-D3(BJ)": 9.94, "r²SCAN-D4": 9.87, "B2GP-PLYP-D3(BJ)": 9.93, "CCSD(T)": 9.96}, "agreement": "They agree on its sign, and span 0.10 eV (1% of ωB97M-V's).", "of_which_eV": {"zero-point": -0.05, "spin–orbit": 0.0}}, {"dissociative attachment": "e⁻ + Mo(PH3) → Mo⁻ + PH3", "eV": {"ωB97M-V": -0.5, "PBE0-D3(BJ)": -0.12, "r²SCAN-D4": -0.13, "B2GP-PLYP-D3(BJ)": -0.32, "CCSD(T)": -0.56}, "of_which_eV": {"zero-point": -0.03, "spin–orbit": 0.0}}, {"ion pair": "e⁻ + Mo(PH3) → Mo⁻ + PH3⁺ + e⁻", "eV": {"ωB97M-V": 9.35, "PBE0-D3(BJ)": 9.6, "r²SCAN-D4": 9.55, "B2GP-PLYP-D3(BJ)": 9.36, "CCSD(T)": 9.25}, "agreement": "They agree on its sign, and span 0.35 eV (4% of ωB97M-V's).", "of_which_eV": {"zero-point": -0.05, "spin–orbit": 0.0}}]}], "notes": ["In ωB97M-V the lowest dissociative ionisation here is e⁻ + Mo(PH3) → Mo⁺ + PH3 + 2 e⁻, at 7.04 eV. It's the lowest in the other methods too."]}, "structures": [{"species": "Mo(PH3)", "spin": "septet", "⟨S²⟩_in_ωB97M-V": 12.0, "spins_relaxed": ["singlet", "triplet", "quintet", "septet"], "electronic_energies_of_other_low_spins_over_this_one_eV": {"quintet": {"ωB97M-V": 0.25, "PBE0-D3(BJ)": 0.69, "r²SCAN-D4": 0.84, "B2GP-PLYP-D3(BJ)": 0.39, "note": "This is a mixture of spins (⟨S²⟩ is 6.54 in ωB97M-V), so the pure quintet's gap may differ much."}}, "starts_relaxed": {"by the learned potential": 112, "by DFT": 20}, "in_ωB97X-D3(BJ)": {"parts": [{"part": "Mo", "count": 1, "Hirshfeld_charge_e": -0.12, "Hirshfeld_spin": 5.7}, {"part": "PH3", "count": 1, "distances_Å": {"Mo–P": 2.664}, "Hirshfeld_charge_e": 0.12, "Hirshfeld_spin": 0.3}], "zero_point_energy_eV": 0.698, "harmonic_wavenumbers_cm⁻¹": "171 189 192 1012 1140 1140 2466 2473 2473", "atoms_Å": "Mo 0.000 0.000 0.000; P -1.526 0.551 2.113; H -1.516 -0.283 3.251; H -2.930 0.620 1.987; H -1.375 1.767 2.813"}}, {"species": "Mo(PH3)⁺", "spin": "sextet", "⟨S²⟩_in_ωB97M-V": 8.76, "spins_relaxed": ["doublet", "quartet", "sextet", "octet"], "starts_relaxed": {"by the learned potential": 34, "by DFT": 7}, "in_ωB97X-D3(BJ)": {"parts": [{"part": "Mo", "count": 1, "Hirshfeld_charge_e": 0.63, "Hirshfeld_spin": 4.81}, {"part": "PH3", "count": 1, "distances_Å": {"Mo–P": 2.514}, "Hirshfeld_charge_e": 0.37, "Hirshfeld_spin": 0.19}], "zero_point_energy_eV": 0.74, "harmonic_wavenumbers_cm⁻¹": "274 408 410 997 1122 1122 2525 2540 2540", "atoms_Å": "Mo 0.000 0.000 0.000; P -1.451 0.506 1.990; H -1.355 -0.367 3.084; H -2.838 0.521 1.775; H -1.260 1.748 2.615"}}, {"species": "Mo(PH3)⁻", "spin": "sextet", "⟨S²⟩_in_ωB97M-V": 8.79, "spins_relaxed": ["doublet", "quartet", "sextet", "octet"], "starts_relaxed": {"by the learned potential": 34, "by DFT": 15}, "in_ωB97X-D3(BJ)": {"parts": [{"part": "Mo", "count": 1, "Hirshfeld_charge_e": -0.88, "Hirshfeld_spin": 4.97}, {"part": "PH3", "count": 1, "distances_Å": {"Mo–P": 4.329}, "Hirshfeld_charge_e": -0.12, "Hirshfeld_spin": 0.03}], "zero_point_energy_eV": 0.663, "harmonic_wavenumbers_cm⁻¹": "38 38 130 1012 1132 1143 2316 2444 2447", "atoms_Å": "Mo 0.000 0.000 0.000; P -2.540 0.497 3.470; H -1.730 -0.445 4.151; H -1.729 1.597 3.839; H -1.890 0.305 2.218"}}], "notes_on_the_results": {"doubts": ["One start of Mo(PH3) rearranged or fell apart, and ended 0.1 eV lower in the search's def2-SVP. The values are for the intact form."]}, "run_times": ["search over shapes, conformers and spins, with the learned potential OrbMol-v2 (5 atoms): 22 s on 4 vCPUs (AMD EPYC).", "ωB97X-D3(BJ) relaxations of a neutral species, with its vibrations, and its single points in four functionals and with spin–orbit coupling, and its ions at that structure, its Hartree–Fock orbitals and its dipole in small fields, in PySCF, 3 runs (1 to 5 atoms): 26 to 451 s each on 4 vCPUs (AMD EPYC).", "CCSD(T) in a quadruple-zeta basis, in PySCF, 3 runs (5 atoms): 79 to 378 s each on 8 vCPUs (AMD EPYC, Intel Xeon).", "search over the ions' shapes, conformers and spins, with the learned potential OrbMol-v2, 2 runs (4 to 5 atoms): 14 to 24 s each on 4 vCPUs (AMD EPYC, Intel Xeon).", "ωB97X-D3(BJ) relaxations of a cation, with its vibrations, and its single points in four functionals and with spin–orbit coupling, in PySCF, 3 runs (1 to 5 atoms): 25 to 155 s each on 4 vCPUs (AMD EPYC).", "ωB97X-D3(BJ) relaxations of an anion, with its vibrations, and its single points in four functionals and with spin–orbit coupling, in PySCF, 2 runs (1 to 5 atoms): 40 to 556 s each on 4 vCPUs (AMD EPYC).", "ωB97X-D3(BJ) relaxations of an anion, with its vibrations, and its single points in four functionals and with spin–orbit coupling, in PySCF (5 atoms): 239 s on 8 vCPUs (AMD EPYC).", "CCSD(T) in a quadruple-zeta basis, in PySCF, 5 runs (1 to 4 atoms): 8 to 31 s each on 4 vCPUs (AMD EPYC).", "ωB97X-D3(BJ) relaxations of an anion, in PySCF (4 atoms): 18 s on 4 vCPUs (AMD EPYC).", "a repeat of a neutral's Hartree–Fock orbitals, in PySCF (5 atoms): 9 s on 16 vCPUs (AMD EPYC)."]}